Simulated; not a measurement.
{"formula": "Ag2BeSiS4", "space_group": "I-4", "property": "point defect", "of": {"defect": "Be vacancy"}, "method": {"name": "HSE06 supercell at one k-point, with the atoms held where r²SCAN left them after a search in PBEsol, and corrected for its size", "program": "VASP 6.6.1, with our DFT code for the band gap and the permittivities, and pydefect 0.10.1 for the correction", "known_error": "This sort of defect wasn't checked systematically, but donors' levels deeper than 0.1 eV were 0.3 eV from measured ones on average, and anion vacancies' 0.5 eV."}, "notes": ["Charges from +4 to −2 were calculated, in a supercell of 48 atoms whose images lie 10.1 Å apart. There, at one mean-value k-point, away from Γ, VASP relaxed 33 defect structures with PBEsol, and then, with r²SCAN, the best at each charge that the defect held. A relaxation stops, often at its first step in the second functional, once it is predicted to gain under 4 meV more in the first or 8 meV in the second, and that gain is counted. One that runs out of steps may have up to 50 meV left. The size correction (after Kumagai and Oba) uses a static permittivity of 8.1 to 8.6 by axis.", "VASP then ran HSE06 on six of the defect's structures and on the perfect cell, with the atoms held. Those are the states that were stable in r²SCAN or might become so, and the hybrid hasn't tested any other charge. The valence-band top is the perfect cell's highest level, moved by r²SCAN's step from its k-point to the true top, and the gap of 3.4 eV is HSE06's by our DFT code.", "Only the nearest neighbours are listed, so longer bonds may be left out.", "The remaining notes are on the crystal's structure and ground state.", "r²SCAN puts Cu's and Ag's filled d levels too high, so such a compound's gap is typically 0.6 to 1.1 eV too narrow, and can close."], "caution": "Some of these results are doubtful; see the notes after them.", "values": {"host_band_gap_eV": 3.38, "stable_charges": [2, 0, -1, -2], "further_charges_may_be_stable": true, "transition_levels": [{"charges": "+2/0", "above_valence_band_eV": 0.28, "below_conduction_band_eV": 3.1}, {"charges": "0/-1", "above_valence_band_eV": 0.59, "below_conduction_band_eV": 2.79}, {"charges": "-1/-2", "above_valence_band_eV": 0.91, "below_conduction_band_eV": 2.47}]}, "structure": {"cell": {"a": 5.63, "c": 9.646}, "sites": [["Ag", "2a", 0, 0, 0], ["Ag", "2c", 0, 0.5, 0.25], ["Be", "2b", 0, 0, 0.5], ["Si", "2d", 0, 0.5, 0.75], ["S", "8g", 0.1858, 0.25, 0.6232]], "relaxed_in": "r²SCAN", "starting_structure": "a calculated one from the Alexandria database"}, "ground_state": {"method": "r²SCAN", "program": "our DFT code", "energy_above_hull_meV_per_atom": 0, "magnetic_order": "none"}, "notes_on_the_results": {"notes": ["As the Fermi level rises through the gap, the defect's charge goes from +2 to 0, then −1, then −2. (+2/0) lies 0.28 eV above the valence-band top and 3.10 eV below the conduction-band bottom. It takes more than one electron at once, but there the charge +1 lies 0.09 eV higher, so near that a negative U isn't shown. (0/−1) lies 0.59 eV above the valence-band top and 2.79 eV below the conduction-band bottom. (−1/−2) lies 0.91 eV above the valence-band top and 2.47 eV below the conduction-band bottom.", "Counting from the valence-band top, the study from r²SCAN's energies, in the same gap, has (+2/+1) at 0.07 eV; (+1/0) at 0.51 eV; (0/−2) at 0.72 eV. Not all of that study's levels are settled.", "At a charge of −2, its 4 nearest S (at first 2.12 Å away) move by under 0.05 Å on average. At a charge of −1, with one unpaired electron and 58% of the atoms' spin on five S and one Ag, its 4 nearest S (at first 2.12 Å away) move by under 0.05 Å on average. At a charge of 0, its 4 nearest S (at first 2.12 Å away) move by up to 0.1 Å outwards and 0.4 Å inwards, and two S have formed a bond of 2.16 Å. At a charge of +2, one S atom nearby moves 1.7 Å towards the site, and then has 2 S at 2.08 to 2.14 Å.", "At a charge of 0 at least one starting structure didn't settle, or rearranged the whole cell, and is left out. At a charge of 0 or above, the vacancy's holes can bond the anions around it in many ways. So further starting structures brought those anions together, or moved one towards the empty site. The most promising new structures, if any, were also relaxed in r²SCAN, and count where it finds them clearly lower. A still lower one isn't ruled out. That near the valence-band top, and at so high a charge, (+2/0) may not lie in the gap at all, given the error of the correction for the cell's size.", "HSE06 often makes so wide a gap too narrow, by a few tenths of an eV or, in the widest, by over 2 eV, so levels may lie further from one edge or both than is given, and one just inside the true gap may be missed."]}, "run_times": {"this_property": ["Our DFT code, r²SCAN single point (8 atoms, 4×4×4 k-mesh): 11 s on 4 vCPUs (AMD EPYC 7R43).", "Our DFT code, HSE06 single point with band energies (8 atoms, 4×4×4 k-mesh, bands at 1 k-point): 13 s on 16 vCPUs (AMD EPYC).", "Our DFT code, r²SCAN single point with band energies (8 atoms, 5×5×5 k-mesh, bands at 4 k-points): 7 s on 4 vCPUs (Intel Xeon 6975P-C).", "Our DFT code, r²SCAN DFPT Γ-point phonons, permittivity and Born charges with their ground state (8 atoms, 5×5×5 k-mesh, further k-points of its own for the field's response): 87 s on 4 vCPUs (Intel Xeon Platinum 8488C).", "pydefect, finite-size charge corrections, 45 runs: 1 to 3 s each on 4 vCPUs, summing to 97 s.", "Its runs, timed or not, include those on the perfect crystal, and the semilocal search for the defect's structures."]}}